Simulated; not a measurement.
{"formula": "Rb2ZnCl2F2", "space_group": "I4/mmm", "property": "Bader charges", "method": {"name": "r²SCAN, with Bader's analysis of the density", "program": "our DFT code", "known_error": "In our tests on over 100 crystals, our DFT code's and VASP's mean charges of an element differed by 0.01 e in the median, and by about 0.3 e at most, in perchlorates, where our DFT code's match a calculation with all the electrons."}, "notes": ["A Bader charge is not an oxidation state: in a salt it's usually smaller, and in an alloy it also counts how the atoms share the space.", "Our own script averages the atoms' charges, and gives any maximum of the density on a bond between two like atoms of a non-metal or metalloid to those atoms.", "The remaining notes are on the crystal's structure and ground state.", "The gap of a halide in r²SCAN is typically 25 to 35% too narrow, by our tests."], "values": {"mean_charges_e": {"Rb": 0.87, "Zn": 1.37, "Cl": -0.72, "F": -0.83}, "mean_basin_volumes_Å3": {"Rb": 24.2, "Zn": 10.0, "Cl": 31.9, "F": 14.2}}, "structure": {"cell": {"a": 4.458, "c": 15.236}, "sites": [["Rb", "4e", 0, 0, 0.3767], ["Zn", "2a", 0, 0, 0], ["Cl", "4e", 0, 0, 0.1531], ["F", "4c", 0, 0.5, 0]], "relaxed_in": "r²SCAN", "starting_structure": "a calculated one from the Alexandria database"}, "ground_state": {"method": "r²SCAN", "program": "our DFT code", "energy_above_hull_meV_per_atom": 50, "magnetic_order": "none"}, "run_times": {"this_property": ["Our DFT code, r²SCAN single point with Bader charges (7 atoms, 243 k-points): 9 s on 4 vCPUs (Intel Xeon)."]}}